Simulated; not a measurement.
{"formula": "Sc2CoAgSn2", "space_group": "P3m1", "property": "relaxed structure and formation energy", "method": {"name": "r²SCAN", "program": "dft", "known_error": "On magnetic metals in our tests, it missed measured formation enthalpies by 0.08 eV per atom and volumes by 2% on average. Its competing phases and elements may have used any of our builds. Put on one zero, their energies agreed within 0.13 meV per atom in nine of ten, but about one magnetic run in fifty ended in another state."}, "notes": ["A learned potential took the relaxation's first steps, and DFT finished it. No distortion of lower symmetry was looked for, except any that an order of spins or orbitals brings, so the crystal may be unstable against one.", "The values with spin–orbit coupling rest on a further run, with no atom moved and the spins started along c. All the others leave it out.", "The hull is built from a list of measured and predicted phases of these elements, in the same method. Most of those were relaxed by a learned potential and then loosely by DFT, which in a few left the potential's cell as it was.", "In our tests the cohesive energies of 22 transition metals missed by 0.4 eV per atom on average, and a compound carries its elements' errors in proportion.", "The states at the Fermi level are averaged over about 0.1 eV.", "A label such as Sc1 counts that element's sites, in the structure's order.", "Our list of phases has no other structure of this formula, so none was compared.", "r²SCAN puts the magnetic metals Cr, Fe and Co too low in energy beside many of their compounds, so one that has been made can seem unstable, most of all where that element is among its competing phases. In our tests, the formation energies of CoSb, Co₂P, Zr₂Co, HfCo₂, FeGe, FeSi and Cr₃Si lay about 0.1 to 0.2 eV per atom above measured ones, but those of Pt's alloys with Cr or Fe (CrPt₃, FePt, FePt₃ and Fe₃Pt) lay about as far below. r²SCAN puts grey tin, the reference for Sn, about 0.1 eV per atom too far below white tin, the metal (against the real difference in Mehl et al., arXiv:2010.07168). So a metal's formation energy can be about 0.1 eV too high for each Sn atom, as our fit to measured intermetallics also finds, with a wide scatter. That changes its energy above the hull only where elemental Sn is a competing phase.", "r²SCAN can give a metal moments that are too large, or that the real one lacks, and can choose the wrong order."], "caution": "Some of these results are doubtful; see the notes after them.", "structure": {"cell": {"a": 4.489, "c": 6.897}, "sites": [["Sc", "1a", 0, 0, 0], ["Sc", "1a", 0, 0, 0.4762], ["Co", "1b", "1/3", "2/3", 0.1785], ["Ag", "1c", "2/3", "1/3", 0.6627], ["Sn", "1b", "1/3", "2/3", 0.7797], ["Sn", "1c", "2/3", "1/3", 0.2489]], "relaxed_in": "r²SCAN", "before_relaxation": {"source": "a calculated one, made by putting other elements into a structure from the Materials Project or the Crystallography Open Database and relaxing it with the learned potential PET-OMat", "space_group": "P3m1", "cell": {"a": 4.505, "c": 6.83}, "sites": [["Sc", "1a", 0, 0, 0], ["Sc", "1a", 0, 0, 0.4672], ["Co", "1b", "1/3", "2/3", 0.1728], ["Ag", "1c", "2/3", "1/3", 0.6616], ["Sn", "1b", "1/3", "2/3", 0.7789], ["Sn", "1c", "2/3", "1/3", 0.236]]}}, "values": {"formation_energy_eV_per_atom": -0.448, "energy_above_hull_meV_per_atom": 39, "cohesive_energy_eV_per_atom": 4.14, "band_gap_eV": 0.0, "states_at_fermi_level_per_eV_per_atom": 0.49, "unenhanced_sommerfeld_coefficient_mJ_per_K2_per_mol_of_atoms": 1.16, "density_g_per_cm3": 6.82, "volume_Å3_per_atom": 20.06, "magnetic_order": "antiferromagnetic", "kind_of_order_is_decided_in_this_method": true, "net_moment_μB_per_formula_unit": 0.0, "formation_energy_with_spin_orbit_eV_per_atom": -0.45, "band_gap_with_spin_orbit_eV": 0.0, "states_at_fermi_level_with_spin_orbit_per_eV_per_atom": 0.49, "dimensions_of_bonding": 3, "is_polar": true, "nearest_neighbours_Å": {"Co–Sn": 2.64, "Ag–Sn": 2.71, "Sc–Co": 2.87, "Sc–Ag": 2.89}, "neighbours": {"Sc1": "3 Co at 2.87 Å, 6 Sn (3 at 3.00 and 3 at 3.11 Å), 2 Sc at 3.28 and 3.61 Å and 3 Ag at 3.48 Å", "Sc2": "3 Ag at 2.89 Å, 6 Sn (3 at 3.03 and 3 at 3.33 Å), 2 Sc at 3.28 and 3.61 Å and 3 Co at 3.31 Å", "Co": "4 Sn (3 at 2.64 and 1 at 2.75 Å) and 6 Sc (3 at 2.87 and 3 at 3.31 Å)", "Ag": "4 Sn (3 at 2.71 and 1 at 2.85 Å) and 6 Sc (3 at 2.89 and 3 at 3.48 Å)", "Sn1": "3 Ag at 2.71 Å, 1 Co at 2.75 Å and 6 Sc (3 at 3.00 and 3 at 3.33 Å)", "Sn2": "3 Co at 2.64 Å, 1 Ag at 2.85 Å and 6 Sc (3 at 3.03 and 3 at 3.11 Å)"}, "lowest_mixture_of_other_formulas": [{"formula": "ScAgSn", "space_group": "P6_3mc", "share_of_atoms": 0.5, "formation_energy_eV_per_atom": -0.499, "structure_is_by_analogy": true}, {"formula": "ScCo2Sn", "space_group": "Fm-3m", "share_of_atoms": 0.333, "formation_energy_eV_per_atom": -0.364, "structure_is_from": "the Materials Project"}, {"formula": "ScSn", "space_group": "I4_1/amd", "share_of_atoms": 0.167, "formation_energy_eV_per_atom": -0.695, "structure_is_by_analogy": true}], "energy_above_that_mixture_meV_per_atom": 39}, "notes_on_the_results": {"notes": ["The formation energy is relative to hcp Sc (ferromagnetic in r²SCAN, unlike the real metal; the moments lower that metal by about 40 meV per Sc atom), ferromagnetic fcc Co (lower in r²SCAN than its usual form), fcc Ag and grey Sn.", "The ScAgSn in the mixture lies 9 meV per atom below a measured form, which is in space group Ima2 (COD 4307155).", "In its magnetic order, a distortion shifts atoms by up to 0.02 Å, which is averaged out in the structure that is given."]}, "run_times": {"relaxation_and_ground_state": ["r²SCAN single point, 7 runs: from 10 s (6 atoms, 320 k-points, light settings) to 41 s (6 atoms, 847 k-points, spin-polarised) on 4 vCPUs (AMD EPYC), summing to 2.5 min.", "r²SCAN single point, 6 runs (spin-polarised): from 19 s (12 atoms, 160 k-points, light settings) to 2.4 min (24 atoms, 128 k-points, light settings) on 16 vCPUs (AMD EPYC), summing to 5.2 min.", "r²SCAN relaxation, 3 runs (spin-polarised): from 17 s (6 atoms, 450 k-points, 6 steps) to 37 s (12 atoms, 200 k-points, 6 steps) on 16 vCPUs (AMD EPYC), summing to 84 s.", "r²SCAN single point with band energies (12 atoms, 576 k-points, bands at 277 k-points, spin-polarised): 86 s on 16 vCPUs (AMD EPYC).", "r²SCAN single point with density of states (12 atoms, 108 k-points, 864-point k-mesh for the density of states, spin-polarised): 30 s on 16 vCPUs (AMD EPYC).", "r²SCAN+SOC single point with density of states (12 atoms, 108 k-points, 864-point k-mesh for the density of states): 1.8 min on 16 vCPUs (AMD EPYC).", "Together these used 2.9 vCPU-hours."]}}